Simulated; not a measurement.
{"formula": "Mg3Zn2Ga9", "space_group": "Immm", "property": "optical response and colour of a metal", "method": {"name": "r²SCAN", "program": "dft", "known_error": "In our tests on 21 metals, its reflectance near 633 nm missed the measured one by 4 percentage points in the median, but by 19 to 28 in copper, TiN and AuAl₂, and in an earlier test by 38 in VN."}, "notes": ["The spectrum is that of independent particles, without local fields or spin–orbit coupling. The free electrons' damping isn't calculated, but taken as 0.1 eV. The transitions between bands are smeared by 0.1 eV, and their lifetimes, which would smooth peaks and dips, are left out.", "A reflectance is a flat surface's at normal incidence, and the colour is that of its mirror reflection in daylight. They and ε are means over polarisations. The film is free-standing and has that mean ε, and the sunlight is AM1.5G. The sphere is far smaller than the wavelength, and a value for a range is a mean over photon energy.", "The lowest plasmon is taken as the first energy at which ε₁ rises through zero with an ε₂ under 2, or under 5 if that zero is sharp. The strongest peak of energy loss can lie far higher. Over 8 eV ε₁ often grazes zero, so the plasmon can be many eV wide, and another zero could have counted. Its energy hasn't been tested against measurement."], "values": {"unscreened_plasma_energy_of_free_electrons_eV": 6.57, "least_unscreened_plasma_energy_over_polarisations_eV": 5.74, "polarisation_of_plasmon_and_onset": "along a", "lowest_plasmon_eV": 13.7, "interband_onset_eV": null, "reflectance_percent": {"450 nm": 78, "550 nm": 78, "633 nm": 75, "650 nm": 75}, "permittivity_at_633_nm": {"ε1": -23, "ε2": 41}, "interband_ε2": {"0.5 eV": 160, "0.75 eV": 75, "1 eV": 55, "1.25 eV": 49, "1.5 eV": 47, "2 eV": 39, "3 eV": 15, "5 eV": 2.7}, "plasmonic_quality_−ε1/ε2_at_633_nm": 0.56, "colour_CIELAB": {"L*": 90, "a*": -1, "b*": -1, "C*": 1}, "sunlight_absorbed_by_an_opaque_piece_percent": 22, "daylight_through_a_10_nm_film_percent": 9, "width_of_hyperbolic_range_eV": 0.0, "absorption_of_a_small_sphere_in_water_um2_per_um3": {"400 to 700 nm": 5.9, "700 to 1350 nm": 2.6}, "mean_interband_ε2_from_800_to_2500_nm": 69}, "structure": {"cell": {"a": 4.07, "b": 10.196, "c": 11.987}, "sites": [["Mg", "2a", 0, 0, 0], ["Mg", "4i", 0, 0, 0.3049], ["Zn", "4h", 0, 0.1871, 0.5], ["Ga", "2d", 0.5, 0, 0.5], ["Ga", "8l", 0, 0.2889, 0.1454], ["Ga", "8l", 0, 0.3762, 0.3496]], "relaxed_in": "r²SCAN", "starting_structure": "a calculated one from the Alexandria database"}, "ground_state": {"method": "r²SCAN", "program": "dft", "energy_above_hull_meV_per_atom": 64, "magnetic_order": "none"}, "notes_on_the_results": {"notes": ["The free electrons' plasma energy is 6.57 eV (7.3 along a, 6.6 along b and 5.7 along c). The plasmon is given for light polarised along a, where the crystal conducts best. That polarisation's ε₁ first rises through zero at 1.65 eV, but with an ε₂ of 30 that is too damped to count as a plasmon. The lowest zero that is sharp, or has little loss, is the plasmon at 13.70 eV.", "For light polarised along a, the ε₂ of the transitions between bands is already over 1 at 0.3 eV, the lowest energy that is looked at, so no onset is given. A clear window, in which it stays under 1 just above the plasmon, is looked for only where the plasmon lies under 5 eV.", "At 633 nm, by axis, ε is −1.4 + 46i along a, −39 + 38i along b and −28 + 39i along c. Depending on the polarisation, it reflects 66% along a, 82% along b and 77% along c, a contrast of 15 points by the unrounded values.", "The absorption of a small sphere of it in water has no strong, clear peak between 0.5 and 5 eV, but rises to 47 μm² per μm³ by 5 eV. The sphere's plasmon needs ε₁ near −3.5 and a small ε₂.", "From 1.65 eV to 1.93 eV, ε₁ is negative for one polarisation and positive for another. But to count as hyperbolic it has to be larger in size than ε₂ in both, and no such range is 0.05 eV wide. Within that stretch it comes nearest at 1.76 eV, where ε is 3.9 + 36i along a, −39 + 47i along b and −28 + 52i along c."]}, "run_times": {"this_property": ["r²SCAN single point with independent-particle optics (14 atoms, 288 k-points, 144-point k-mesh for the optics, 162 bands, k·p interpolation between the k-points): 3.1 min on 4 vCPUs (AMD EPYC)."]}}